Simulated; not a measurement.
{"formula": "ZrMo2O8", "space_group": "C2/m", "property": "point defect", "of": {"defect": "Co on Zr's site"}, "method": {"name": "HSE06 supercell at one k-point, with the atoms relaxed from where r²SCAN+rVV10 left them after a search in PBEsol, and corrected for its size, with r²SCAN+rVV10's changes of energy in a larger supercell of 132 atoms", "program": "VASP 6.6.1, with our DFT code for the band gap and the permittivities, and pydefect 0.10.1 for the correction", "known_error": "Twelve levels of V to Ni in five semiconductors, none an oxide or halide, lay 0.2 eV too near the valence band on average and up to 0.75; those tests had no larger supercell and no relaxation in the hybrid."}, "notes": ["Charges from +3 to −3 were calculated, in a supercell of 66 atoms whose images lie 9.7 Å apart. There, at one mean-value k-point, away from Γ, VASP relaxed 45 defect structures with PBEsol, and then, with r²SCAN+rVV10, the best at each charge that the defect held. A relaxation stops, often at its first step in the second functional, once it is predicted to gain under 4 meV more in the first or 8 meV in the second, and that gain is counted. One that runs out of steps may have up to 50 meV left. The size correction (after Kumagai and Oba) uses a static permittivity of 10 to 24 by axis.", "The remaining notes are on the crystal's structure and ground state.", "In a wide-gap oxide of Ti, V, Nb, Ta, Mo or W, the gap in r²SCAN+rVV10 is typically 0 to 15% below the measured edge of absorption, by our tests."], "caution": "Some of these results are doubtful; see the notes after them.", "structure": {"cell": {"a": 9.713, "b": 6.024, "c": 5.383, "beta": 94.35}, "sites": [["Zr", "2a", 0, 0, 0], ["Mo", "4i", 0.3452, 0, 0.3172], ["O", "4i", 0.1612, 0, 0.284], ["O", "4i", 0.3882, 0, 0.6325], ["O", "8j", 0.107, 0.2446, 0.8243]], "relaxed_in": "r²SCAN+rVV10", "starting_structure": "a calculated one from the Materials Project"}, "values": {"stable_charges": null, "transition_levels": null}, "ground_state": {"method": "r²SCAN+rVV10", "program": "our DFT code", "energy_above_hull_meV_per_atom": 26, "magnetic_order": "none"}, "notes_on_the_results": {"notes": ["VASP then relaxed the perfect cell and six of the defect's structures in HSE06, on the same lattice but without dispersion forces. The perfect cell's atoms moved by up to 0.05 Å, which gained 0.39 eV, and the defect's structures were given the same moves beforehand. The valence-band top is the perfect cell's highest level, moved by r²SCAN's step from its k-point to the true top. The gap of 4.43 eV is HSE06's by our DFT code on r²SCAN's structure, plus the 0.14 eV by which relaxing widened it at the cell's k-point.", "With r²SCAN+rVV10, VASP also relaxed the states that are stable or nearly so in a larger supercell, of 132 atoms whose images lie 12.3 Å apart, and corrected them likewise. That changed their energies by +0.42 eV at +3, +0.12 eV at +2, −0.13 eV at +1, −0.10 eV at 0, −0.05 eV at −1 and −0.03 eV at −2. HSE06 wasn't run in that cell, and its energies at those charges are given the same changes. A still larger cell might move a level by up to as much again, either way.", "Its levels in HSE06 aren't settled, since not every run finished soundly.", "Counting from the valence-band top, the study from r²SCAN+rVV10's energies, in HSE06's gap of 4.29 eV on r²SCAN's structure, has (+3/+2) at 0.44 eV; (+2/0) at 0.90 eV; (0/−1) at 1.60 eV; (−1/−2) at 2.53 eV.", "These further numbers aren't settled. By HSE06's own states, at +3, +1, 0, −1 and −2, (+3/0) lies 0.75 eV above the valence-band top, (0/−1) lies 0.89 eV above the valence-band top and (−1/−2) lies 2.21 eV below the conduction-band bottom.", "The remaining notes are on the crystal's structure and ground state.", "The crystal's relaxation moved far from the starting structure.", "The crystal lies 26 meV per atom above another structure of this formula, a measured one (COD 1540280) in space group C2/c."]}, "run_times": {"this_property": ["Our DFT code, r²SCAN single point, 2 runs (11 atoms): 8 s (72 k-points) and 14 s (240 k-points) on 4 vCPUs (AMD EPYC).", "Our DFT code, r²SCAN single point with band energies (11 atoms, 72 k-points, bands at 123 k-points): 7 s on 16 vCPUs (AMD EPYC).", "Our DFT code, r²SCAN single point with band energies, 2 runs (11 atoms): 8 s (135 k-points, bands at 4 k-points) and 9 s (72 k-points, bands at 19 k-points) on 4 vCPUs (AMD EPYC).", "Our DFT code, HSE06 single point with band energies (11 atoms, 36 k-points, bands at 5 k-points): 49 s on 16 vCPUs (AMD EPYC).", "Our DFT code, r²SCAN DFPT Γ-point phonons, permittivity and Born charges with their ground state (11 atoms, 72 k-points, further k-points of its own for the field's response): 19 s on 16 vCPUs (AMD EPYC).", "pydefect, finite-size charge corrections, 61 runs: 2 to 4 s each on 4 vCPUs, summing to 2.5 min.", "Its runs, timed or not, include those on the perfect crystal, and the semilocal search for the defect's structures."]}}